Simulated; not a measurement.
{"formula": "CdVI4", "space_group": "C2/m", "property": "refractive index and optical absorption", "method": {"name": "r²SCAN+U+rVV10 by independent particles, moved to HSE06's gap, without excitons, local fields, phonons or spin–orbit coupling", "program": "dft", "known_error": "We have no test on magnets, and in our tests on 54 other crystals with direct gaps over 1.2 eV, it missed the refractive index measured below the gap by 3% on average."}, "notes": ["In a magnet one shift for all transitions is crude, and those within an ion's own shell, which colour many such crystals, are missing. Local fields would lower the index and the absorption most for light polarised perpendicular to its layers. In our tests on four layered semiconductors, that index less the one within the layers was 0.2 to 0.6 too high, so a large birefringence may be half the real one, and a small one many times too small or of the wrong sign. If p, d or f levels of I form a band edge, spin–orbit coupling mixes them, which can brighten a weak or forbidden transition, though not one that parity forbids, and can shrink the spread between polarisations.", "The onsets share the error of HSE06's gap. In our tests on 44 magnetic insulators of 3d metals, HSE06 missed the measured gap, mostly an edge of absorption, by 0.7 eV on average, and was usually too wide.", "The remaining notes are on the crystal's structure and ground state.", "In our tests on five chlorides and bromides, the gap in r²SCAN with a U was up to 1.5 eV too narrow.", "r²SCAN+U+rVV10 can choose the wrong magnetic order, or give one to a crystal that really has none."], "values": {"refractive_index_at_long_wavelengths": 2.21, "electronic_permittivity": 4.88, "refractive_index_at_589_nm": 2.31, "refractive_index_at_589_nm_by_polarisation": {"perpendicular to the bc plane": 2.25, "along b": 2.33, "along c": 2.36}, "birefringence_at_long_wavelengths": 0.086, "birefringence_at_589_nm": 0.116, "abbe_number": 15, "onset_of_direct_absorption_at_1_per_μm_eV": 3.09, "onset_above_band_gap_eV": 0.36, "onset_of_direct_absorption_at_10_per_μm_eV": 3.8, "direct_absorption_at_589_nm_per_μm": 0, "efficiency_of_an_ideal_solar_cell_0.5_μm_thick_by_direct_absorption_percent": 3.2}, "structure": {"cell": {"a": 15.448, "b": 4.169, "c": 7.261, "beta": 118.2}, "sites": [["Cd", "2a", 0, 0, 0], ["V", "2d", 0, 0.5, 0.5], ["I", "4i", 0.1204, 0, 0.4648], ["I", "4i", 0.3768, 0, 0.0551]], "relaxed_in": "r²SCAN+U+rVV10 (U = 1 eV on V)", "starting_structure": "a calculated one from the Alexandria database"}, "ground_state": {"method": "r²SCAN+U+rVV10", "program": "dft", "energy_above_hull_meV_per_atom": 2, "magnetic_order": "antiferromagnetic"}, "notes_on_the_results": {"notes": ["Every transition is moved up by 0.63 eV, which makes the least direct gap 3.01 eV, as in HSE06. The band gap in HSE06 is 2.73 eV, and without phonons nothing is absorbed between the two.", "The transition across r²SCAN+U+rVV10's least direct gap is weak: its Kane energy 2|p|²/m is 0.01 eV, as a mean over polarisations. That is summed over the 2 transitions within about 0.03 eV of the lowest. The first transition at that point whose mean Kane energy is 1 eV or more lies 1.70 eV higher.", "Some polarisation reaches 1 per μm at 3.05 eV, and at 3.16 eV all of them do, a spread of 0.11 eV. The first polarisation lies at 20° from a and the last along b, 90° apart.", "Up to 10 eV, the mean ε₂, smoothed by 0.1 eV, has a peak of 8.0 at 7.1 eV.", "Sunlight (AM1.5G) offers 3.7 mA/cm² above the band gap of 2.73 eV, of which a film 500 nm thick on a mirror, with no reflection at its front, absorbs 1.4 by direct transitions. With only the radiative loss of a perfect absorber with that gap, a film's efficiency would be 3.2%."]}, "run_times": {"this_property": ["HSE06 single point with band energies (12 atoms, 25 k-points, bands at 7 k-points, spin-polarised): 50 s on 16 vCPUs (Intel Xeon).", "r²SCAN+U+rVV10 single point with independent-particle optics (12 atoms, 120 k-points, 60-point k-mesh for the optics, 182 bands, k·p interpolation between the k-points, spin-polarised): 2.2 min on 16 vCPUs (Intel Xeon).", "r²SCAN+U+rVV10 single point with independent-particle optics (12 atoms, 120 k-points, 1 k-point for the optics, 35 empty bands, spin-polarised): 40 s on 16 vCPUs (Intel Xeon).", "Together these used 59 vCPU-minutes."]}}